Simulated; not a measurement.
{"formula": "Mn3Cr2Sn(PO4)6", "space_group": "P1", "property": "band gap and magnetic moments under pressure", "method": {"name": "r²SCAN+U (U = 1.7 eV on Mn and 1 eV on Cr), from cells of slightly less and more volume with the shape and atoms relaxed, at 0 K", "program": "dft", "known_error": "In our tests of r²SCAN on nine mostly stiff crystals without moments, the gap's dE/d ln V was on average 1.0 eV from the measured one and its dE/dP 7 meV per GPa, though a soft crystal's error per GPa can be many times that, and those tests say nothing of a magnet's slopes."}, "notes": ["The slopes leave out spin–orbit coupling, which can change them.", "The remaining notes are on the crystal's structure and ground state.", "In our tests on oxides, the gap in r²SCAN with a U missed measured ones by 0.5 eV on average, and was about as often too wide as too narrow.", "r²SCAN+U can choose the wrong magnetic order, or give one to a crystal that really has none.", "With a U, an order of the d orbitals can distort a crystal far more than it really does."], "caution": "Some of these results are doubtful; see the notes after them.", "structure": {"cell": {"a": 8.224, "b": 8.376, "c": 8.462, "alpha": 61.5, "beta": 62.61, "gamma": 62.3}, "sites": [["Mn", "1a", 0, 0, 0], ["Mn", "1a", 0.1944, 0.2105, 0.2074], ["Mn", "1a", 0.4851, 0.501, 0.4965], ["Cr", "1a", 0.3408, 0.3563, 0.353], ["Cr", "1a", 0.8428, 0.8612, 0.859], ["Sn", "1a", 0.6904, 0.7136, 0.7099], ["P", "1a", 0.0911, 0.8035, 0.4041], ["P", "1a", 0.2862, 0.598, 0.9097], ["P", "1a", 0.3925, 0.1097, 0.7918], ["P", "1a", 0.5844, 0.9063, 0.3002], ["P", "1a", 0.7923, 0.4026, 0.1012], ["P", "1a", 0.889, 0.3078, 0.6008], ["O", "1a", 0.0129, 0.8264, 0.2644], ["O", "1a", 0.0857, 0.752, 0.9198], ["O", "1a", 0.0942, 0.2962, 0.4587], ["O", "1a", 0.1575, 0.9667, 0.3548], ["O", "1a", 0.2509, 0.6007, 0.4242], ["O", "1a", 0.2554, 0.0313, 0.8046], ["O", "1a", 0.2694, 0.4433, 0.1137], ["O", "1a", 0.3423, 0.1729, 0.9506], ["O", "1a", 0.3442, 0.5244, 0.7566], ["O", "1a", 0.4193, 0.2664, 0.5883], ["O", "1a", 0.4264, 0.1095, 0.2859], ["O", "1a", 0.4401, 0.6694, 0.8866], ["O", "1a", 0.5082, 0.7484, 0.3577], ["O", "1a", 0.587, 0.4208, 0.2452], ["O", "1a", 0.6024, 0.9544, 0.7814], ["O", "1a", 0.6526, 0.8772, 0.4558], ["O", "1a", 0.7337, 0.9193, 0.1032], ["O", "1a", 0.7369, 0.3631, 0.5152], ["O", "1a", 0.7802, 0.6124, 0.9483], ["O", "1a", 0.8379, 0.2598, 0.0183], ["O", "1a", 0.8429, 0.4625, 0.6764], ["O", "1a", 0.8951, 0.1076, 0.7524], ["O", "1a", 0.9409, 0.7882, 0.6094], ["O", "1a", 0.9481, 0.3614, 0.1777]], "relaxed_in": "r²SCAN+U (U = 1.7 eV on Mn and 1 eV on Cr)", "starting_structure": "a calculated one from the Alexandria database"}, "values": {"gap_slope_with_pressure_meV_per_GPa": null, "gap_slope_with_log_volume_eV": null, "least_direct_gap_slope_with_log_volume_eV": null, "log_moment_slope_with_log_volume": 0.22, "hydrostatic_bulk_modulus_GPa": 137}, "ground_state": {"method": "r²SCAN+U", "program": "dft", "energy_above_hull_meV_per_atom": 95, "band_gap_eV": 0.28, "band_gap_with_spin_orbit_eV": 0.28, "magnetic_order": "antiferromagnetic"}, "notes_on_the_results": {"notes": ["With 1% less and more volume (steps of 0.01 in ln V), and the shape and atoms relaxed, in the same magnetic order, the pressure changes by +1.38 and −1.35 GPa, which is a bulk modulus of 137 GPa. Each 1% of volume changes a by 0.36%, b by 0.41% and c by 0.46%, and the angles too.", "The r²SCAN+U gap changes by +31 meV when squeezed and by −22 meV when stretched. Those make no single slope. The squeezed side alone gives a dE/d ln V of −3.06 eV and the stretched side −2.20, and neither counts as a result.", "The least direct gap changes by +33 meV when squeezed and by −24 meV when stretched. Those make no single slope. The squeezed side alone gives a dE/d ln V of −3.27 eV and the stretched side −2.39, and neither counts as a result.", "The integral of the spin density's size, which is 0.54 μB per atom, changes by −0.21% when squeezed and by +0.22% when stretched, so d ln m/d ln V is 0.22.", "The remaining notes are on the crystal's structure and ground state.", "The crystal's relaxation began in space group R3 with 36 atoms in the primitive cell, and didn't keep that symmetry."]}, "run_times": {"this_property": ["r²SCAN+U relaxation in a fixed cell, 11 runs (72 atoms, 60 k-points, spin-polarised): from 7.0 min (4 steps) to 39 min (10 steps) on 16 vCPUs, summing to 3.5 h.", "r²SCAN+U single point with band energies, 3 runs (72 atoms, 60 k-points, bands at 114 k-points, spin-polarised): 8.3 to 15 min each on 16 vCPUs (Intel Xeon), summing to 37 min.", "Together these used 66 vCPU-hours."]}}